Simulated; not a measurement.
{"formula": "HfTiTe3", "space_group": "P2_1/m", "property": "Bader charges", "method": {"name": "r²SCAN+rVV10, with Bader's analysis of the density", "program": "our DFT code", "known_error": "In our tests on over 100 crystals, our DFT code's and VASP's mean charges of an element differed by 0.01 e in the median, and by about 0.3 e at most, in perchlorates, where our DFT code's match a calculation with all the electrons."}, "notes": ["Sites are numbered by element in the order of the structure's list, and are given only where an element's atoms differ by 0.05 e or more.", "A Bader charge is not an oxidation state: in a salt it's usually smaller, and in an alloy it also counts how the atoms share the space.", "Our own script averages the atoms' charges, and gives any maximum of the density on a bond between two like atoms of a non-metal or metalloid to those atoms.", "Electrons between the atoms, as in an electride, count as an atom's unless the density has a maximum there.", "The values leave out spin–orbit coupling.", "The remaining notes are on the crystal's structure and ground state.", "r²SCAN+rVV10 can give a metal moments that are too large, or that the real one lacks, and can choose the wrong order."], "caution": "The crystal's structure or ground state is in some doubt; see the notes after the results.", "structure": {"cell": {"a": 7.004, "b": 3.907, "c": 9.968, "beta": 104}, "sites": [["Hf", "2e", 0.2249, 0.25, 0.0012], ["Ti", "2e", 0.3792, 0.25, 0.3595], ["Te", "2e", 0.5167, 0.25, 0.8274], ["Te", "2e", 0.7618, 0.25, 0.497], ["Te", "2e", 0.9801, 0.25, 0.19]], "relaxed_in": "r²SCAN+rVV10", "starting_structure": "a calculated one from the Alexandria database"}, "values": {"mean_charges_e": {"Hf": 1.64, "Ti": 1.37, "Te": -1.0}, "charges_of_unlike_sites_e": {"Te1": -1.12, "Te2": -0.86, "Te3": -1.03}, "mean_basin_volumes_Å3": {"Hf": 15.4, "Ti": 11.7, "Te": 35.1}}, "ground_state": {"method": "r²SCAN+rVV10", "program": "our DFT code", "energy_above_hull_meV_per_atom": 31, "magnetic_order": "antiferromagnetic", "kind_of_order_is_decided_in_this_method": false}, "notes_on_the_results": {"notes": ["The remaining notes are on the crystal's structure and ground state.", "The magnetic order is undecided, since the lowest states are too close to rank with confidence."]}, "run_times": {"this_property": ["Our DFT code, r²SCAN+rVV10 single point with Bader charges (20 atoms, 168 k-points, spin-polarised): 1.9 min on 16 vCPUs (AMD EPYC)."]}}